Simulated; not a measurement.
{"formula": "Ca3Bi2", "space_group": "R-3c", "property": "refractive index and optical absorption", "method": {"name": "r²SCAN with spin–orbit coupling, by independent particles, with the shift that would give HSE06's gap without the coupling, and without excitons, local fields or phonons", "program": "dft", "known_error": "In our tests it missed 15 measured gaps of compounds of Tl, Pb or Bi by 0.4 eV on average, mostly too low, and eight refractive indices were 4% too high."}, "notes": ["Each transition is smeared by 0.1 eV, which limits how well an onset is placed.", "The remaining notes are on the crystal's structure and ground state.", "Without spin–orbit coupling, the gap in r²SCAN+rVV10 of a compound of Pb, Bi or Po can be far wider than the real one, as it is in PbTe and Bi₂Te₃.", "With spin–orbit coupling a gap in r²SCAN+rVV10 is usually too narrow, so it needn't be nearer the real one than the gap without."], "caution": "The crystal's structure or ground state is in some doubt; see the notes after the results.", "values": {"refractive_index_at_long_wavelengths": 3.03, "electronic_permittivity": 9.21, "refractive_index_at_589_nm": 3.65, "refractive_index_at_589_nm_by_polarisation": {"across c": 3.7, "along c": 3.59}, "birefringence_at_long_wavelengths": 0.064, "birefringence_at_589_nm": 0.106, "abbe_number": null, "onset_of_direct_absorption_at_1_per_μm_eV": 1.1, "onset_above_band_gap_eV": 0.15, "onset_of_direct_absorption_at_10_per_μm_eV": 1.73, "direct_absorption_at_589_nm_per_μm": 33, "efficiency_of_an_ideal_solar_cell_0.5_μm_thick_by_direct_absorption_percent": 26.7}, "structure": {"cell": {"a": 8.162, "c": 20.011}, "sites": [["Ca", "18e", 0.2815, 0, 0.25], ["Bi", "12c", 0, 0, 0.1361]], "relaxed_in": "r²SCAN+rVV10", "starting_structure": "a calculated one from the Alexandria database"}, "ground_state": {"method": "r²SCAN+rVV10", "program": "dft", "energy_above_hull_meV_per_atom": 103, "magnetic_order": "none"}, "notes_on_the_results": {"notes": ["Every transition is moved down by 0.03 eV, which without the coupling would make the least direct gap 1.24 eV, as in HSE06. The coupling narrows r²SCAN's least direct gap by 0.28 eV, to 0.99 eV, which the shift makes 0.96 eV. It narrows r²SCAN's band gap by 0.28 eV, and the same change turns the 1.24 eV in HSE06 into 0.96 eV.", "Some polarisation reaches 1 per μm at 1.02 eV, and at 1.36 eV all of them do, a spread of 0.34 eV. By axis, it is first reached at 1.36 eV across c and 1.02 eV along c.", "Up to 8 eV, the mean ε₂, smoothed by 0.1 eV, has peaks of 12 at 2.4 eV and 8.5 at 4.4 eV.", "Light of 589 nm lies above the direct gap, so the index there is the real part of a complex one, which we haven't tested and which can change fast with the wavelength. The mean index doesn't rise from 656 nm to 486, where it is 4.12 and 3.08, so it has no Abbe number.", "Sunlight (AM1.5G) offers 50.6 mA/cm² above the band gap of 0.96 eV, of which a film 500 nm thick on a mirror, with no reflection at its front, absorbs 43.6. With only the radiative loss of a perfect absorber with that gap, a film's efficiency would be 26.7%.", "Without the coupling, by the same functional and shift, absorption would reach 1 per μm at 1.40 eV, which is 0.16 eV above its band gap of 1.24 eV; the spread between polarisations would be 0.43 eV; at 589 nm the absorption would be 14 per μm and the index 4.34; a film's efficiency would be 27.6%.", "The remaining notes are on the crystal's structure and ground state.", "The crystal lies 103 meV per atom above another structure of this formula, one from our own calculations in space group Pnma."]}, "run_times": {"this_property": ["r²SCAN single point, 2 runs (10 atoms): 7 s (3×3×3 k-mesh) and 11 s (5×5×5 k-mesh) on 4 vCPUs (Intel Xeon).", "r²SCAN single point with band energies, 2 runs (10 atoms, 3×3×3 k-mesh): 11 s (bands at 3 k-points) and 18 s (bands at 35 k-points) on 4 vCPUs (Intel Xeon).", "HSE06 single point with band energies (10 atoms, 50 k-points, bands at 5 k-points): 32 s on 16 vCPUs (Intel Xeon).", "r²SCAN+SOC single point with band energies (10 atoms, 3×3×3 k-mesh, with a search for the band edges over many further k-points): 11 s on 16 vCPUs (Intel Xeon).", "r²SCAN+SOC single point with independent-particle optics (10 atoms, 4×4×4 k-mesh, 12×12×12 k-mesh for the optics, 310 bands): 7.4 min on 16 vCPUs (Intel Xeon).", "r²SCAN single point with independent-particle optics (10 atoms, 4×4×4 k-mesh, 12×12×12 k-mesh for the optics, 155 bands): 50 s on 16 vCPUs (Intel Xeon).", "r²SCAN single point with independent-particle optics (10 atoms, 50 k-points, 155 bands, k·p interpolation between the k-points): 1.9 min on 4 vCPUs (Intel Xeon).", "Together these used 2.6 vCPU-hours."]}}